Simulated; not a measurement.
{"formula": "Na3PS4", "space_group": "P-42_1c", "property": "the optical frequencies, with the atoms that move in each", "method": {"name": "lattice dynamics at Γ, starting from the crystal as relaxed in rev-vdW-DF2", "program": "VASP 6.6.1", "run_in": "rev-vdW-DF2", "as_run": ["VASP calculated the vibrations at Γ from displacements in rev-vdW-DF2, for the relaxed crystal."], "in_general": "The harmonic frequencies at the zone centre of the primitive cell are calculated in the ground state's own method and magnetic order, for a metal or an insulator. They leave out the longitudinal shift, anharmonicity and the rest of the zone, so they can't show that a crystal is stable. Against 15 or more crystals' measurements, r²SCAN's and HSE06's highest frequency was typically 2 or 3% off, more if soft. Our DFT code gives the force constants, or VASP the forces on displaced atoms, from which our own scripts take them. The scripts impose the crystal's symmetry and the acoustic sum rule, and find the modes."}, "notes": ["VASP calculated the vibrations at Γ from displacements in rev-vdW-DF2, for the relaxed crystal."], "values": {"lowest_optical_vibration_at_Γ_in_cm⁻¹": 30, "highest_vibration_at_Γ_without_the_longitudinal_shift_in_cm⁻¹": 536}, "structure": {"cell": {"a": 6.918, "c": 7.051}, "sites": [["Na", "2a", 0, 0, 0], ["Na", "4d", 0, 0.5, 0.0763], ["P", "2b", 0, 0, 0.5], ["S", "8e", 0.1541, 0.1919, 0.332]], "relaxed_in": "rev-vdW-DF2", "starting_structure": "a measured one from the Crystallography Open Database"}, "notes_on_the_results": {"notes": ["Optical vibrations at Γ in cm⁻¹, each with the element that has the largest share of its kinetic energy: 30 (×2, 66% Na), 72 (85% Na), 80 (×2, 66% Na), 95 (83% Na), 98 (57% S), 98 (×2, 50% S), 113 (×2, 59% S), 120 (58% S), 134 (×2, 63% S), 146 (86% S), 156 (×2, 87% Na), 157 (90% Na), 163 (×2, 73% Na), 177 (56% Na), 177 (81% Na), 184 (80% Na), 197 (×2, 72% Na), 202 (×2, 75% Na), 205 (98% S), 206 (98% S), 219 (98% S), 221 (99% S), 259 (88% S), 260 (82% S), 272 (×2, 84% S), 272 (×2, 82% S), 387 (100% S), 389 (100% S), 502 (62% P), 503 (×2, 63% P), 534 (65% P), 536 (×2, 66% P). In a polar crystal these are the transverse frequencies.", "Each element's frequency in cm⁻¹, if one of its atoms moved in every primitive cell, all in step, with the other atoms held, as a root mean square over sites and directions: Na 148, P 429 and S 256. The root mean square of all the frequencies at Γ, with the three acoustic ones as zero, is 253 cm⁻¹."]}, "run_times": {"this_calculation": ["VASP, rev-vdW-DF2 forces in one displaced cell for Γ phonons, 13 runs (16 atoms, 48 k-points): 2.0 to 3.2 min each on 16 vCPUs, summing to 32 min."]}}